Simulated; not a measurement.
{"formula": "HfO2", "space_group": "Pca2_1", "property": "a dopant's or impurity's charge states, levels and formation energy", "of": {"defect": "As on O's site", "site": ["O", "4a", 0.1329, 0.4299, 0.3604]}, "series": ["Guests on O's site in HfO2 (Pca2_1)", "As on O's site in different crystals"], "results": {"r²SCAN": {"method": {"name": "r²SCAN supercell at one k-point, searched from several starting structures in PBEsol, corrected for its size, and set against HSE06's band edges, with the energies of the states that are stable or nearly so from a larger supercell of 192 atoms", "program": "VASP 6.6.1 for the supercells and the alignment of the band edges, and our DFT code for the host's permittivities, gap in HSE06 and competing phases, with our own scripts for the search, the relaxations and the size correction", "known_error": "As it's run here, 23 levels of single acceptors were 0.20 eV from measured ones on average, or 48% of their mean depth, and mostly too deep. It gave no value for 1 more, which may be the harder ones. The tests of the method as it's run here weren't blind: the calculation, and our rules for which values count, were refined after results on those cases had been seen, though nothing was fitted to them. With earlier builds and no larger supercell, a blind test missed our pass mark on 15 acceptors, whose depths were 0.20 eV from measured ones on average (75% of the mean depth), and mostly too large. Formation energies were checked only for 8 interstitial 3d metals in Si, and were 0.43 eV (16%) from measured ones on average, and mostly too low.", "formation_energies": "They are VASP's, all lowered by 0.06 eV, which is our DFT code's difference from it on single points at a charge of +1, each with its own elements. That is because VASP's PAW files here are lighter. At a charge of +7 the shifted energy still lies about 0.13 eV above our DFT code's."}, "values": {"host_band_gap_in_HSE06_eV": 6.08, "stable_charges": [7, 5, 3, 1, 0, -1], "transition_levels": [{"charges": "+7/+5", "above_valence_band_eV": 1.69, "below_conduction_band_eV": 4.39}, {"charges": "+5/+3", "above_valence_band_eV": 2.17, "below_conduction_band_eV": 3.92}, {"charges": "+3/+1", "above_valence_band_eV": 2.44, "below_conduction_band_eV": 3.64}, {"charges": "+1/0", "above_valence_band_eV": 3.18, "below_conduction_band_eV": 2.9}, {"charges": "0/-1", "above_valence_band_eV": 3.29, "below_conduction_band_eV": 2.79}], "formation_energy_with_fermi_level_at_valence_band_top_eV": {"+7": -10.59, "+6": -8.16, "+5": -7.21, "+4": -4.53, "+2": -0.31, "+1": 2.01, "0": 5.19, "-1": 8.48}, "formation_energy_with_fermi_level_in_mid_gap_eV": 5.05, "growth_for_these_energies": {"favours_the_defect": "most", "chemical_potentials_from_elements_at_0_K_eV": {"As": -0.22, "O": -4.64}, "in_equilibrium_with": ["solid HfAs₂ from the Materials Project"]}, "unpaired_electrons": {"+7": 0, "+5": 0, "+3": 0, "+1": 0, "0": 1, "-1": 0}, "capture_of_a_carrier": {"charge_before": -1, "captures": "hole", "zero_phonon_line_eV": 3.29, "relaxation_energy_eV": 1.04, "mean_phonon_energy_meV": null, "huang_rhys_factor": null, "classical_barrier_to_nonradiative_capture_eV": null, "emission_peak_if_radiative_eV": 2.25, "emission_width_at_300_K_eV": null}}, "bader_charges": {"method": "Bader's partition of r²SCAN's density in our DFT code, on VASP's structures and spins, in units of e. They are usually much smaller than formal charges.", "by_the_cell's_charge": {"+7": {"guest": 2.89, "atom_that_it_replaces": -1.36, "nearest_neighbours": [{"element": "O", "count": 6, "mean_charge": -1.32, "in_the_perfect_crystal": -1.37}]}, "+5": {"guest": 1.69, "atom_that_it_replaces": -1.36, "nearest_neighbours": [{"element": "O", "count": 3, "mean_charge": -1.3, "in_the_perfect_crystal": -1.38}]}, "+3": {"guest": 0.65, "atom_that_it_replaces": -1.36, "nearest_neighbours": [{"element": "O", "count": 2, "mean_charge": -1.28, "in_the_perfect_crystal": -1.36}]}, "+1": {"guest": -0.38, "atom_that_it_replaces": -1.36, "nearest_neighbours": [{"element": "Hf", "count": 2, "mean_charge": 2.55, "in_the_perfect_crystal": 2.74}, {"element": "O", "count": 1, "mean_charge": -1.27, "in_the_perfect_crystal": -1.36}]}, "0": {"guest": -0.87, "atom_that_it_replaces": -1.36, "nearest_neighbours": [{"element": "Hf", "count": 3, "mean_charge": 2.55, "in_the_perfect_crystal": 2.74}, {"element": "O", "count": 5, "mean_charge": -1.35, "in_the_perfect_crystal": -1.37}]}, "−1": {"guest": -1.32, "atom_that_it_replaces": -1.36, "nearest_neighbours": [{"element": "Hf", "count": 5, "mean_charge": 2.59, "in_the_perfect_crystal": 2.74}, {"element": "O", "count": 6, "mean_charge": -1.36, "in_the_perfect_crystal": -1.37}]}}}, "second_code": {"method": "Our DFT code repeated the stable states in r²SCAN as single points on VASP's structures and spins, with its own PAW files and its own energies of the elements. It then searched each for a lower electronic state, with the spin free and the atoms held. The structures, the band edges, any change in a larger supercell and any hydrogen-like estimate are taken from the first calculation, so those aren't checked.", "levels_above_valence_band": {"(+7/+5)": {"VASP_eV": 1.69, "dft_eV": 1.74, "difference_as_percent_of_the_gap": 0.8}, "(+5/+3)": {"VASP_eV": 2.17, "dft_eV": 2.15, "difference_as_percent_of_the_gap": -0.3}, "(+3/+1)": {"VASP_eV": 2.44, "dft_eV": 2.48, "difference_as_percent_of_the_gap": 0.5}, "(+1/0)": {"VASP_eV": 3.18, "dft_eV": 3.15, "difference_as_percent_of_the_gap": -0.5}, "(0/−1)": {"VASP_eV": 3.29, "dft_eV": 3.35, "difference_as_percent_of_the_gap": 1.0}}, "formation_energy_from_the_elements_in_mid_gap": {"VASP_eV": 9.52, "dft_eV": 9.46, "difference_as_percent": -0.6}, "search_by_charge": {"+7": "It found no state more than 0.05 eV lower.", "+5": "It found no state more than 0.05 eV lower.", "+3": "It found no state more than 0.05 eV lower.", "+1": "It found no state more than 0.05 eV lower.", "0": "It found no state more than 0.05 eV lower.", "−1": "It found no state more than 0.05 eV lower."}}, "g0w0": {"method": "Our DFT code ran G₀W₀ from r²SCAN, without spin–orbit coupling, on the host's own cell, with a k-mesh of 3×3×3, and on the defect's closed shells, with the supercell's 96 sites and one k-point. A closed shell's quasiparticle gives the level with the atoms held, and our own code corrects that for the cell's size, taking its charge as a point. VASP's energy of the relaxation that follows is added where an electron leaves, and subtracted where one arrives. A level that takes several electrons at once is the mean of its steps. These levels weren't converged in the cell's size or checked against measurements, and a d or f level can depend strongly on the functional from which G₀W₀ starts.", "host's_gap_eV": 6.45, "levels": {"(+7/+5)": {"r²SCAN's_level_as_percent_of_HSE06's_gap": 28, "G₀W₀'s_level_above_its_valence_band_eV": 1.67, "as_percent_of_its_gap": 26, "steps": [{"from_charge": 7, "to_charge": 6, "G₀W₀'s_level_with_the_atoms_held_eV": 4.95, "change_in_a_larger_supercell_eV": -0.42}, {"from_charge": 5, "to_charge": 6, "G₀W₀'s_level_with_the_atoms_held_eV": -0.62, "r²SCAN's_relaxation_energy_eV": 2.0, "change_in_a_larger_supercell_eV": -0.79}]}, "(+5/+3)": {"r²SCAN's_level_as_percent_of_HSE06's_gap": 36, "G₀W₀'s_level_above_its_valence_band_eV": 2.31, "as_percent_of_its_gap": 36, "steps": [{"from_charge": 5, "to_charge": 4, "G₀W₀'s_level_with_the_atoms_held_eV": 4.78, "change_in_a_larger_supercell_eV": 0.16}, {"from_charge": 3, "to_charge": 4, "G₀W₀'s_level_with_the_atoms_held_eV": 0.64, "change_in_a_larger_supercell_eV": 0.01}]}, "(+3/+1)": {"r²SCAN's_level_as_percent_of_HSE06's_gap": 40, "G₀W₀'s_level_above_its_valence_band_eV": 2.62, "as_percent_of_its_gap": 41, "steps": [{"from_charge": 3, "to_charge": 2, "G₀W₀'s_level_with_the_atoms_held_eV": 4.79, "change_in_a_larger_supercell_eV": -0.13}, {"from_charge": 1, "to_charge": 2, "G₀W₀'s_level_with_the_atoms_held_eV": 1.33, "r²SCAN's_relaxation_energy_eV": 1.09, "change_in_a_larger_supercell_eV": -0.03}]}, "(+1/0)": {"r²SCAN's_level_as_percent_of_HSE06's_gap": 52, "G₀W₀'s_level_above_its_valence_band_eV": 3.44, "as_percent_of_its_gap": 53, "steps": [{"from_charge": 1, "to_charge": 0, "G₀W₀'s_level_with_the_atoms_held_eV": 5.57, "r²SCAN's_relaxation_energy_eV": 2.16, "change_in_a_larger_supercell_eV": 0.03}]}, "(0/−1)": {"r²SCAN's_level_as_percent_of_HSE06's_gap": 54, "G₀W₀'s_level_above_its_valence_band_eV": 3.44, "as_percent_of_its_gap": 53, "steps": [{"from_charge": -1, "to_charge": 0, "G₀W₀'s_level_with_the_atoms_held_eV": 2.43, "r²SCAN's_relaxation_energy_eV": 1.04, "change_in_a_larger_supercell_eV": -0.03}]}}}}, "HSE06": {"method": {"name": "HSE06 supercell at one k-point, with the atoms relaxed from where r²SCAN left them after a search in PBEsol, and corrected for its size, with r²SCAN's changes of energy in a larger supercell of 192 atoms", "program": "Our DFT code, after the semilocal runs in VASP 6.6.1, with our own scripts for the search, the relaxations and the size correction", "known_error": "As it's run here, 22 levels of single acceptors were 0.12 eV from measured ones on average, or 29% of their mean depth. It gave no value for 2 more, which may be the harder ones. The tests of the method as it's run here weren't blind: the calculation, and our rules for which values count, were refined after results on those cases had been seen, though nothing was fitted to them."}, "values": {"host_band_gap_eV": 6.09, "stable_charges": [7, 5, 3, 1, 0, -1], "transition_levels": [{"charges": "+7/+5", "above_valence_band_eV": 1.87, "below_conduction_band_eV": 4.23}, {"charges": "+5/+3", "above_valence_band_eV": 2.29, "below_conduction_band_eV": 3.8}, {"charges": "+3/+1", "above_valence_band_eV": 2.57, "below_conduction_band_eV": 3.53}, {"charges": "+1/0", "above_valence_band_eV": 3.31, "below_conduction_band_eV": 2.78}, {"charges": "0/-1", "above_valence_band_eV": 3.36, "below_conduction_band_eV": 2.73}], "capture_of_a_carrier": {"charge_before": -1, "captures": "hole", "zero_phonon_line_eV": 3.36, "relaxation_energy_eV": 1.11, "mean_phonon_energy_meV": null, "huang_rhys_factor": null, "classical_barrier_to_nonradiative_capture_eV": null, "emission_peak_if_radiative_eV": 2.25, "emission_width_at_300_K_eV": null}}}, "DD-RSH-CAM": {"method": {"name": "DD-RSH-CAM supercell at one k-point, with the atoms relaxed from where r²SCAN left them after a search in PBEsol, and corrected for its size, with r²SCAN's changes of energy in a larger supercell of 192 atoms", "program": "Our DFT code, after the semilocal runs in VASP 6.6.1, with our own scripts for the search, the relaxations and the size correction", "known_error": "As it's run here, 20 levels of single acceptors were 0.53 eV from measured ones on average, or 122% of their mean depth, and mostly too deep. We count that as a miss. It gave no value for 4 more, which may be the harder ones. The tests of the method as it's run here weren't blind: the calculation, and our rules for which values count, were refined after results on those cases had been seen, though nothing was fitted to them."}, "values": {"host_band_gap_eV": 7.12, "stable_charges": [7, 5, 3, 1, -1], "further_charges_may_be_stable": true, "transition_levels": [{"charges": "+7/+5", "above_valence_band_eV": 2.69, "below_conduction_band_eV": 4.43}, {"charges": "+5/+3", "above_valence_band_eV": 3.06, "below_conduction_band_eV": 4.06}, {"charges": "+3/+1", "above_valence_band_eV": 3.25, "below_conduction_band_eV": 3.87}, {"charges": "+1/-1", "above_valence_band_eV": 3.97, "below_conduction_band_eV": 3.16}]}}}, "formation_energy_from_the_elements_in_mid_gap": {"about": "The guest comes from its element at 0 K, and any atom that it replaces returns to its own, so no compound limits their chemical potentials. The Fermi level is in the middle of HSE06's gap, and each method has its own lowest charge there. The elements have r²SCAN's structures and magnetic orders in each method, but for weak moments and moves worth under 0.05 eV, and any change that r²SCAN found in a larger supercell is added in each. Unless it's noted otherwise, the r²SCAN and rev-vdW-DF2 values are VASP's, shifted by our DFT code's difference from it on single points in r²SCAN. The HSE06 value comes from the same code and supercells as its levels, with no dispersion forces. The rev-vdW-DF2 value comes from single points in VASP on r²SCAN's structures and spins, at each charge within 0.5 eV of the lowest in r²SCAN. HSE06's and rev-vdW-DF2's formation energies haven't been checked against measurements.", "r²SCAN": {"program": "VASP, shifted towards our DFT code", "charge": 1, "energy_eV": 9.46}, "HSE06": {"program": "our DFT code", "charge": 1, "energy_eV": 9.27, "by_charge_with_fermi_level_at_valence_band_top_eV": {"+7": -7.23, "+5": -3.5, "+3": 1.08, "+1": 6.22, "0": 9.53, "−1": 12.89}}, "rev-vdW-DF2": {"program": "VASP, shifted towards our DFT code", "charge": 1, "energy_eV": 9.26}, "agreement": {"on_the_sign": "they agree", "spread_eV": 0.2, "spread_as_percent_of_the_mean_size": 2}}, "explaining_quantities": {"about": "These are for the first supercell, and the charges that came out stable, except those whose energy is only an estimate. Each functional relaxes from the last one's structure, and stops once it's predicted to gain under 8 meV more (16 in r²SCAN, after its first step), so distances may be a few hundredths of an Å off its own minimum, or still the last one's. One k-point can split bonds that should be equal, by as much as 6% for a soft centre in a narrow gap, and so a splitting of that size doesn't show a real distortion. A guest's move off its site may be false too. Orbitals are Kohn–Sham ones at the supercell's one k-point, which misses the band edges, and count from that functional's own valence-band top with no correction for the cell's charge, so they aren't transition levels. The nearest atoms needn't all be bonded.", "host_band_edges_on_r²SCAN's_structure_with_the_mean_potentials_aligned": {"r²SCAN": {"valence_band_top_eV": 0.0, "conduction_band_bottom_eV": 4.9}, "HSE06": {"valence_band_top_eV": -0.73, "conduction_band_bottom_eV": 5.36}}, "host_static_permittivity_in_r²SCAN_principal_values": [19.2, 22.0, 23.7], "r²SCAN": {"moments_and_shares": "within VASP's atomic spheres", "nearest_atoms_of_the_replaced_atom_Å": {"Hf": [2.03, 2.13, 2.14], "O": [2.53]}, "by_charge": {"+7": {"largest_move_of_a_host_atom_Å": 2.47, "the_cell's_moment_μB": 0, "highest_filled_orbital": {"eV": -0.11, "percent_on_the_guest": 0}, "lowest_empty_orbital": {"eV": 4.41, "percent_on_the_guest": 22}}, "+5": {"nearest_atoms_Å": {"O": [2.26]}, "guest_off_its_site_Å": 1.31, "largest_move_of_a_host_atom_Å": 1.5, "the_cell's_moment_μB": 0, "highest_filled_orbital": {"eV": 0.08, "percent_on_the_guest": 18}, "lowest_empty_orbital": {"eV": 4.04, "percent_on_the_guest": 18}}, "+3": {"nearest_atoms_Å": {"O": [1.85], "Hf": [2.42, 2.48]}, "guest_off_its_site_Å": 0.98, "largest_move_of_a_host_atom_Å": 0.67, "the_cell's_moment_μB": 0, "highest_filled_orbital": {"eV": 0.98, "percent_on_the_guest": 34}, "lowest_empty_orbital": {"eV": 3.76, "percent_on_the_guest": 22}}, "+1": {"nearest_atoms_Å": {"O": [2.02], "Hf": [2.42, 2.45, 2.55]}, "guest_off_its_site_Å": 0.17, "largest_move_of_a_host_atom_Å": 0.62, "the_cell's_moment_μB": 0, "highest_filled_orbital": {"eV": 1.29, "percent_on_the_guest": 38}, "lowest_empty_orbital": {"eV": 4.19, "percent_on_the_guest": 30}}, "0": {"nearest_atoms_Å": {"Hf": [2.41, 2.49, 2.55, 2.94], "O": [2.63, 2.66, 2.7, 2.84, 2.86, 2.98]}, "guest_off_its_site_Å": 0.45, "largest_move_of_a_host_atom_Å": 0.47, "the_cell's_moment_μB": 1, "moment_on_the_guest_μB": 0.36, "highest_filled_orbital": {"eV": 1.73, "percent_on_the_guest": 42}, "lowest_empty_orbital": {"eV": 2.98, "percent_on_the_guest": 41}}, "-1": {"nearest_atoms_Å": {"Hf": [2.46, 2.46, 2.53, 2.86, 3.0], "O": [2.74, 2.81, 2.83, 2.92, 2.95, 3.02]}, "guest_off_its_site_Å": 0.5, "largest_move_of_a_host_atom_Å": 0.7, "the_cell's_moment_μB": 0, "highest_filled_orbital": {"eV": 2.01, "percent_on_the_guest": 40}, "lowest_empty_orbital": {"eV": 4.82, "percent_on_the_guest": 1}}}}, "HSE06": {"moments_and_shares": "Hirshfeld's and Voronoi's, in our DFT code", "nearest_atoms_of_the_replaced_atom_Å": {"Hf": [2.03, 2.13, 2.14], "O": [2.52]}, "by_charge": {"+7": {"largest_move_of_a_host_atom_Å": 2.46, "the_cell's_moment_μB": 0, "highest_filled_orbital": {"eV": -0.1, "percent_on_the_guest": 0}, "lowest_empty_orbital": {"eV": 5.71, "percent_on_the_guest": 11}}, "+5": {"nearest_atoms_Å": {"O": [1.78, 2.26]}, "guest_off_its_site_Å": 1.3, "largest_move_of_a_host_atom_Å": 1.53, "the_cell's_moment_μB": 0, "highest_filled_orbital": {"eV": 0.32, "percent_on_the_guest": 22}, "lowest_empty_orbital": {"eV": 5.23, "percent_on_the_guest": 20}}, "+3": {"nearest_atoms_Å": {"Hf": [2.42, 2.48]}, "guest_off_its_site_Å": 0.99, "largest_move_of_a_host_atom_Å": 0.67, "the_cell's_moment_μB": 0, "highest_filled_orbital": {"eV": 1.39, "percent_on_the_guest": 41}, "lowest_empty_orbital": {"eV": 4.98, "percent_on_the_guest": 26}}, "+1": {"nearest_atoms_Å": {"Hf": [2.43, 2.46, 2.57]}, "guest_off_its_site_Å": 0.18, "largest_move_of_a_host_atom_Å": 0.64, "the_cell's_moment_μB": 0, "highest_filled_orbital": {"percent_on_the_guest": 46}, "lowest_empty_orbital": {"eV": 5.54, "percent_on_the_guest": 30}}, "0": {"nearest_atoms_Å": {"Hf": [2.42, 2.5, 2.55, 2.93], "O": [2.62, 2.64, 2.7, 2.83, 2.87, 2.98, 3.02, 3.02]}, "guest_off_its_site_Å": 0.46, "largest_move_of_a_host_atom_Å": 0.47, "the_cell's_moment_μB": 1, "moment_on_the_guest_μB": 0.52, "highest_filled_orbital": {"eV": 2.15, "percent_on_the_guest": 49}, "lowest_empty_orbital": {"eV": 4.08, "percent_on_the_guest": 48}}, "-1": {"nearest_atoms_Å": {"Hf": [2.47, 2.47, 2.53, 2.84, 2.98], "O": [2.73, 2.79, 2.81, 2.88, 2.91, 2.93, 3.05]}, "guest_off_its_site_Å": 0.52, "largest_move_of_a_host_atom_Å": 0.7, "the_cell's_moment_μB": 0, "highest_filled_orbital": {"eV": 2.43, "percent_on_the_guest": 49}, "lowest_empty_orbital": {"eV": 5.98, "percent_on_the_guest": 2}}}}, "DD-RSH-CAM": {"moments_and_shares": "Hirshfeld's and Voronoi's, in our DFT code", "nearest_atoms_of_the_replaced_atom_Å": {"Hf": [2.03, 2.12, 2.14], "O": [2.52]}, "by_charge": {"+7": {"largest_move_of_a_host_atom_Å": 2.46, "the_cell's_moment_μB": 0, "highest_filled_orbital": {"eV": -0.11, "percent_on_the_guest": 0}, "lowest_empty_orbital": {"eV": 6.76, "percent_on_the_guest": 4}}, "+5": {"nearest_atoms_Å": {"O": [1.78, 2.28]}, "guest_off_its_site_Å": 1.31, "largest_move_of_a_host_atom_Å": 1.54, "the_cell's_moment_μB": 0, "highest_filled_orbital": {"eV": 0.47, "percent_on_the_guest": 25}, "lowest_empty_orbital": {"eV": 6.22, "percent_on_the_guest": 20}}, "+3": {"nearest_atoms_Å": {"Hf": [2.43, 2.48]}, "guest_off_its_site_Å": 1.01, "largest_move_of_a_host_atom_Å": 0.69, "the_cell's_moment_μB": 0, "highest_filled_orbital": {"eV": 1.71, "percent_on_the_guest": 42}, "lowest_empty_orbital": {"eV": 5.97, "percent_on_the_guest": 26}}, "+1": {"nearest_atoms_Å": {"O": [1.93], "Hf": [2.42, 2.47, 2.57]}, "guest_off_its_site_Å": 0.18, "largest_move_of_a_host_atom_Å": 0.68, "the_cell's_moment_μB": 0, "highest_filled_orbital": {"eV": 2.09, "percent_on_the_guest": 48}, "lowest_empty_orbital": {"eV": 6.66, "percent_on_the_guest": 27}}, "-1": {"nearest_atoms_Å": {"Hf": [2.47, 2.49, 2.54, 2.86, 2.99], "O": [2.73, 2.8, 2.82, 2.88, 2.9, 2.93, 3.05]}, "guest_off_its_site_Å": 0.52, "largest_move_of_a_host_atom_Å": 0.71, "the_cell's_moment_μB": 0, "highest_filled_orbital": {"eV": 2.73, "percent_on_the_guest": 50}, "lowest_empty_orbital": {"eV": 6.99, "percent_on_the_guest": 2}}}}}, "structure": {"host": {"relaxed_in": "r²SCAN", "relaxed_by": "our DFT code", "cell": {"a": 5.246, "b": 5.03, "c": 5.059}, "sites": [["Hf", "4a", 0.0325, 0.2329, 0], ["O", "4a", 0.1329, 0.4299, 0.3604], ["O", "4a", 0.2322, 0.9611, 0.75]], "starting_structure": "a calculated one from the Materials Project"}, "defect_in_r²SCAN": {"supercell_vectors_Å": [[10.492, 0.0, 0.0], [5.246, -10.06, 0.0], [5.246, 0.0, -10.118]], "the_16_nearest_atoms_from_the_guest_by_charge_Å": {"+7": [["O", 0.14, -1.24, -1.32], ["O", -1.2, -1.09, 0.82], ["O", -1.24, 0.98, -0.9], ["O", 1.31, 0.95, -0.85], ["O", 1.3, -0.94, 0.87], ["O", -0.16, 1.29, 1.29], ["Hf", 0.41, -2.79, 0.15], ["Hf", -2.86, 0.0, 0.04], ["Hf", 0.46, 2.84, -0.12], ["Hf", 0.73, 0.09, -2.84], ["Hf", 0.7, 0.23, 2.86], ["O", 2.33, 1.11, 1.86], ["Hf", 3.27, 0.29, 0.26], ["O", -3.03, 1.09, 1.74], ["O", -1.36, -3.36, -0.79], ["O", -0.67, -1.09, 3.57]], "+5": [["O", 1.38, 0.1, -1.13], ["O", -0.72, -1.13, -1.19], ["O", 0.94, -1.21, 0.97], ["O", -1.6, -1.03, 1.22], ["O", -1.95, 1.58, -0.66], ["O", 1.72, 1.04, 1.8], ["O", -0.86, 1.76, 1.94], ["Hf", 0.01, 0.14, 2.8], ["Hf", -0.34, -2.78, 0.32], ["Hf", 0.16, 0.02, -2.84], ["Hf", -0.41, 2.84, 0.16], ["Hf", 2.92, 0.23, 0.32], ["Hf", -3.12, 0.08, 0.19], ["O", -0.81, 1.69, -3.2], ["O", 3.31, 1.83, -0.75], ["O", 1.21, 3.51, -1.18]], "+3": [["O", 0.6, -0.32, 1.7], ["O", 1.73, 0.15, -0.63], ["Hf", 1.37, -2.0, -0.06], ["Hf", -1.73, 1.77, 0.08], ["O", 0.04, 2.32, -1.28], ["O", -2.0, 0.35, 1.81], ["O", -0.14, 2.42, 1.32], ["O", -0.04, -2.81, 1.26], ["O", 0.05, -2.82, -1.38], ["Hf", -1.18, -1.38, 2.56], ["O", -3.13, 0.42, -0.69], ["O", 0.57, -0.41, -3.15], ["Hf", 1.47, 1.33, -2.58], ["Hf", -1.17, -1.49, -2.65], ["Hf", 1.54, 1.38, 2.61], ["O", -2.47, -2.27, -1.23]], "+1": [["O", 1.98, 0.37, -0.16], ["Hf", -1.1, 2.04, 0.72], ["Hf", 1.82, -1.51, 0.67], ["Hf", -0.62, -1.21, -2.16], ["O", -2.65, 0.67, -0.05], ["O", 0.63, -2.6, -0.74], ["O", 0.61, 2.67, -0.66], ["O", 1.28, -0.24, 2.6], ["O", -1.96, -2.04, -0.71], ["O", 1.1, -0.14, -2.76], ["O", -1.46, 0.7, 2.53], ["Hf", 1.93, 1.55, -1.96], ["O", -1.53, 0.52, -2.72], ["O", 0.51, -2.6, 1.87], ["O", 0.43, 2.63, 1.92], ["Hf", -0.55, -1.04, 3.08]], "0": [["Hf", -0.7, 2.26, 0.49], ["Hf", 2.22, -1.05, 0.42], ["Hf", -0.25, -0.95, -2.35], ["O", -2.43, 0.95, -0.25], ["O", -1.65, -1.86, -0.96], ["O", 1.04, -2.31, -0.94], ["O", -1.1, 0.99, 2.42], ["O", 1.65, 0.04, 2.34], ["Hf", -0.19, -0.8, 2.83], ["O", 2.86, 0.75, -0.3], ["O", 0.92, -2.36, 1.66], ["O", -1.8, -1.84, 1.62], ["O", 0.97, 2.83, -0.85], ["O", -1.16, 0.79, -2.89], ["Hf", -0.56, -3.15, 0.37], ["O", 1.49, 0.09, -2.87]], "-1": [["Hf", 2.32, -0.38, 0.7], ["Hf", -0.92, 2.25, 0.42], ["Hf", -0.51, -0.78, -2.35], ["O", 0.47, -2.4, -1.22], ["O", -2.06, -1.61, -1.02], ["O", 0.72, -2.2, 1.63], ["Hf", -0.45, -0.65, 2.75], ["O", 1.41, 0.26, 2.5], ["O", -2.67, 1.14, -0.31], ["O", -1.35, 1.14, 2.35], ["Hf", -0.79, -2.88, 0.3], ["O", 2.76, 1.14, -0.46], ["O", -2.07, -1.66, 1.58], ["O", 1.21, 0.33, -2.98], ["O", 0.73, 3.02, -0.91], ["O", -1.4, 1.0, -2.9]]}}}, "notes": {"on all the methods": ["Charges from +7 to −1 were calculated, in a supercell of 96 atoms whose images lie 10.5 Å apart. There, at one mean-value k-point, away from Γ, VASP relaxed 244 defect structures with PBEsol, and then, with r²SCAN, the best at each charge that the defect held. A relaxation stops, often at its first step in the second functional, once it is predicted to gain under 4 meV more in the first or 8 meV in the second (16 after its first step), and that gain is counted. One that runs out of steps may have up to 50 meV left. The size correction (after Kumagai and Oba) uses a static permittivity of 19 to 24 by axis. Of the structures in PBEsol, 80 began from random distortions on the reported site, at charges of +7, +5, +4, +3, +2, +1, 0 and −1, and eleven of these came to no usable end. Where PBEsol left other forms near the best there, the lowest few were relaxed in r²SCAN too. Last, 19 in PBEsol began from the best structure of a nearby charge. That stage, with its finds carried to nearby charges, lowered the first supercell's own state by 0.09 eV at −1. Since the first supercell's size can decide between close structures, five more of them, at charges of +5 and +3, were relaxed in r²SCAN in a larger one too. No clearly lower state came of that. Each of two sites of O had its own search through the charges. The numbers here are for the site O1, on which the defect costs least in r²SCAN, to within 0.05 eV, at a charge of 0.", "The levels on the other site are only for information, and are from r²SCAN's energies in the first supercell, counted from HSE06's valence-band top.", "Only the nearest neighbours are listed, so longer bonds may be left out.", "An element's sites are numbered in the order in which the structure lists them.", "Every value leaves out spin–orbit coupling, which in r²SCAN narrows the host's gap by 0.05 eV (1%).", "The host was relaxed with its symmetry kept. On a coarser k-mesh that both codes took, VASP's gap with the supercell's PAW files differs from our DFT code's in HSE06 by −0.092 eV (−1.5%), and in DD-RSH-CAM by −0.169 eV (−2.4%). The conduction-band bottom is set by our DFT code's gap, so depths below it from VASP's cells would change by as much against VASP's own.", "DD-RSH-CAM's share of exact exchange comes from the electronic permittivity in r²SCAN, and wasn't made self-consistent. Fitted to the screening in the random-phase approximation on r²SCAN's bands, its inverse range is 1.53 Å⁻¹.", "The search can still miss a lower structure. In 91 settled defects of a random sample, twelve further random starting structures at each charge that they held lowered the least energy at some Fermi level by over 0.1 eV in 11, in r²SCAN's first supercell. The median of those falls was 0.4 eV (17% of the gap), and the largest 1.9 eV. Counting unstable charges too, 27 of 424 states fell by over 0.1 eV. This record's values include no such further random structures.", "At a charge of −1, the stage with random starts replaced the search's earlier state, for a gain of under 0.5 eV. That earlier state didn't go on to any larger supercell or hybrid, where it could be the lower. ", "To scale any error here, 0.1 eV is 1.6% of this crystal's gap in HSE06. The tests and other runs of ours that the methods' notes cite mostly used earlier builds of the programs."], "on r²SCAN": ["Aligned by the mean electrostatic potential, HSE06's valence-band top lies 0.73 eV below r²SCAN's, and its conduction-band bottom 0.46 eV above r²SCAN's, whose gap is 4.90 eV with the supercell's settings. Unless it is said below, a deep level stays put while those edges move, so its depth changes by that edge's shift.", "With r²SCAN, VASP also relaxed the states that are stable or nearly so in a larger supercell, of 192 atoms whose images lie 14.3 Å apart, and corrected them likewise. That changed their energies by +1.17 eV at +7, +0.75 eV at +6, −0.04 eV at +5, +0.12 eV at +4, +0.12 eV at +3, −0.01 eV at +2, −0.03 eV at +1, 0.00 eV at 0 and −0.03 eV at −1. The results include those changes, while the structures and the relaxation that follows a capture are the first cell's. Any other charge takes the change of the nearest one that was repeated. Counting from the valence-band top, the first cell alone gave (+7/+3) at 2.19 eV; (+3/+1) at 2.52 eV; (+1/0) at 3.15 eV; (0/−1) at 3.32 eV. A still larger cell might move (+7/+5) by up to as much again, either way.", "The level (+7/+5) takes more than one electron at once (negative U), and there the charge +6 lies 0.74 eV higher. The level (+5/+3) takes more than one electron at once (negative U), and there the charge +4 lies 0.52 eV higher. The level (+3/+1) takes more than one electron at once (negative U), and there the charge +2 lies 0.13 eV higher.", "At a charge of −1, it has 5 Hf at 2.46 to 3.00 Å and 6 O at 2.74 to 2.95 Å, where O had 3 Hf at 2.03 to 2.14 Å and 5 O at 2.52 to 2.97 Å, and lies 0.5 Å off the site, and one Hf atom has moved 0.7 Å away from the defect's site. At a charge of 0, with one unpaired electron and 48% of the atoms' spin on one As, it has 3 Hf at 2.41 to 2.55 Å and 5 O at 2.63 to 2.86 Å, where O had 3 Hf at 2.03 to 2.14 Å and 5 O at 2.52 to 2.97 Å, and lies 0.4 Å off the site. At a charge of +1, it has 1 O at 2.02 Å and 2 Hf at 2.42 to 2.45 Å, where O had 3 Hf at 2.03 to 2.14 Å (of which 1 Hf is now 2.55 Å away). At a charge of +3, it has 2 O at 1.84 Å, where O had 3 Hf at 2.03 to 2.14 Å (of which 3 Hf are now 2.42 to 3.26 Å away), and lies 1.0 Å off the site.", "At a charge of −1 the defect can capture a hole from the valence-band top, which frees 3.29 eV. The atoms then move, by 11.1 amu^½ Å in mass-weighted distance, and give 1.04 eV to phonons, so the emission peaks at 2.25 eV. Of that relaxation, 0.31 eV is the correction for the cell's size, mostly for the ions' polarisation beyond it. The motion and its forces are only those within the cell. Any error in HSE06's gap passes into these energies. So this capture's relaxation probably includes a step from one well to another, which one pair of parabolas doesn't describe, and no phonon energy, Huang–Rhys factor, barrier or width is given. The hole is taken from its band's edge, though by this method it first traps itself in this crystal, by 0.57 eV, which would lower the zero-phonon line by as much. In our tests of an earlier version of this method in GaN, emission peaks were 0.15 to 0.9 eV too low, or 4 to 26% of its gap.", "At a charge of +7 the correction for the cell's size is 3.9 eV. It takes the charge as a point, and hasn't been tested here at so high a charge, so what rests on that state is less sure than usual.", "O₂ is taken as no richer than at 1000 K and 1 bar, and all else is at 0 K. With the Fermi level less than 1.51 eV above the valence-band top its energy is below zero, so it would form until it had pushed the Fermi level back.", "The size correction reaches 3.9 eV in the first supercell, so the energy at a charge of +7, +6, +5 and +4 is less sure. The charge 0 is stable by only 0.06 eV, which is within this method's error, so it may not be stable at all. Its structure at a charge of +7 isn't described here, and may differ by bonds that are broken or made. HSE06 often makes so wide a gap too narrow, by a few tenths of an eV or, in the widest, by over 2 eV, so levels may lie further from one edge or both than is given, and one just inside the true gap may be missed. The edges' error also passes into the formation energies of charged states, and of those with a shallow or localised carrier.", "The chemical potentials rest on energies at 0 K in r²SCAN, by our DFT code, of the elements, the host and any competing phases, each relaxed within its symmetry and searched for lower magnetic states in small cells. Those phases were picked from lists of known and predicted crystals by earlier calculations and learned potentials' estimates, so one may have been missed. Unmeasured cells that seem to be only the host with a little of the guest weren't counted.", "The formation energy depends only on the difference between the two chemical potentials, and other pairs may give the same."], "on HSE06": ["Our DFT code then relaxed the perfect cell and nine of the defect's structures in HSE06, on the same lattice. The perfect cell's atoms moved by up to 0.01 Å, which gained 0.01 eV, and the defect's structures were given the same moves beforehand. The valence-band top and the gap of 6.09 eV are HSE06's by our DFT code for the crystal's own cell, whose atoms were relaxed likewise, but on a k-mesh and with its symmetry kept. That widened the gap by 0.01 eV.", "At each structure's end our DFT code searched for a lower electronic state, with the net spin free. The atoms were held in that search, so it can miss a state that is lower only once they have moved. For the states that count it found none more than 0.03 eV lower.", "With r²SCAN, VASP also relaxed the states that are stable or nearly so in a larger supercell, of 192 atoms whose images lie 14.3 Å apart, and corrected them likewise. That changed their energies by +1.17 eV at +7, +0.75 eV at +6, −0.04 eV at +5, +0.12 eV at +4, +0.12 eV at +3, −0.01 eV at +2, −0.03 eV at +1, 0.00 eV at 0 and −0.03 eV at −1. HSE06 wasn't run in that cell, and its energies at those charges are given the same changes. A still larger cell might move a level by up to as much again, either way. Any other charge takes the change of the nearest one that was repeated.", "As the Fermi level rises through the gap, the defect's charge goes from +7 to +5, then +3, then +1, then 0, then −1. (+7/+5) lies 1.87 eV above the valence-band top and 4.23 eV below the conduction-band bottom. It takes more than one electron at once (negative U), and there the charge +4 lies 0.64 eV higher. (+3/+1) lies 2.57 eV above the valence-band top and 3.53 eV below the conduction-band bottom. It takes more than one electron at once (negative U), and there the charge +2 lies 0.17 eV higher. (+1/0) lies 3.31 eV above the valence-band top and 2.78 eV below the conduction-band bottom. (0/−1) lies 3.36 eV above the valence-band top and 2.73 eV below the conduction-band bottom.", "Counting from the valence-band top, the study from r²SCAN's energies, in HSE06's gap of 6.08 eV on r²SCAN's structure, has (+7/+5) at 1.69 eV; (+5/+3) at 2.17 eV; (+3/+1) at 2.44 eV; (+1/0) at 3.18 eV; (0/−1) at 3.29 eV.", "At a charge of −1, it has 5 Hf at 2.47 to 2.98 Å and 6 O at 2.73 to 2.93 Å, where O had 3 Hf at 2.03 to 2.14 Å and 5 O at 2.52 to 2.98 Å, and lies 0.5 Å off the site. At a charge of 0, with one unpaired electron and 52% of the atoms' spin on one As, it has 4 Hf at 2.42 to 2.93 Å and 5 O at 2.62 to 2.87 Å, where O had 3 Hf at 2.03 to 2.14 Å and 5 O at 2.52 to 2.98 Å, and lies 0.5 Å off the site. At a charge of +5, it has 3 O at 1.78 Å, where O had 3 Hf at 2.03 to 2.14 Å (of which 3 Hf are now 2.84 to 2.94 Å away), and lies 1.3 Å off the site, and one O atom has moved 1.5 Å towards the defect's site.", "The defect's own relaxation in HSE06 gained 0.02 eV at +7, 0.04 eV at +6, 0.03 eV at +5, 0.04 eV at +4, 0.02 eV at +3, 0.03 eV at +2, 0.03 eV at +1, 0.02 eV at 0 and 0.02 eV at −1.", "At a charge of −1 the defect can capture a hole from the valence-band top, which frees 3.36 eV. The atoms then move, by 11.1 amu^½ Å in mass-weighted distance, and give 1.11 eV to phonons, so the emission peaks at 2.25 eV. Of that relaxation, 0.32 eV is the correction for the cell's size, mostly for the ions' polarisation beyond it. The motion and its forces are only those within the cell. Any error in HSE06's gap passes into these energies. So this capture's relaxation probably includes a step from one well to another, which one pair of parabolas doesn't describe, and no phonon energy, Huang–Rhys factor, barrier or width is given. This hybrid's light, as it's calculated here, wasn't checked against measurement.", "At a charge of +7 the correction for the cell's size is 3.0 eV. It takes the charge as a point, and hasn't been tested here at so high a charge, so what rests on that state is less sure than usual.", "The charge 0 is stable by only 0.02 eV, which is within this method's error, so it may not be stable at all. HSE06 often makes so wide a gap too narrow, by a few tenths of an eV or, in the widest, by over 2 eV, so levels may lie further from one edge or both than is given, and one just inside the true gap may be missed."], "on DD-RSH-CAM": ["Our DFT code then relaxed the perfect cell and nine of the defect's structures in DD-RSH-CAM, on the same lattice. The perfect cell's atoms moved by up to 0.01 Å, which gained 0.03 eV, and the defect's structures were given the same moves beforehand. The valence-band top and the gap of 7.12 eV are DD-RSH-CAM's by our DFT code for the crystal's own cell, whose atoms were relaxed likewise, but on a k-mesh and with its symmetry kept. That widened the gap by 0.03 eV. DD-RSH-CAM's share of exact exchange falls from 100% at short range to 21% at long range, which is the inverse of the crystal's electronic permittivity, and is half way between at 0.3 Å. Where a band edge is made of d levels whose shell isn't full, DD-RSH-CAM's gap can be far too wide: by 1 to 3 eV in the monoxides from MnO to NiO (Liu et al., 2020, J. Phys.: Condens. Matter 32, 015502). In our tests it is 0.7 eV too wide in TiO₂, whose shell is empty, and in LiCoO₂, whose cobalt has no moment, it is 6.5 eV where HSE06 gives 4.2.", "At each structure's end our DFT code searched for a lower electronic state, with the net spin free. The atoms were held in that search, so it can miss a state that is lower only once they have moved. For the states that count it found none more than 0.03 eV lower.", "With r²SCAN, VASP also relaxed the states that are stable or nearly so in a larger supercell, of 192 atoms whose images lie 14.3 Å apart, and corrected them likewise. That changed their energies by +1.17 eV at +7, +0.75 eV at +6, −0.04 eV at +5, +0.12 eV at +4, +0.12 eV at +3, −0.01 eV at +2, −0.03 eV at +1, 0.00 eV at 0 and −0.03 eV at −1. DD-RSH-CAM wasn't run in that cell, and its energies at those charges are given the same changes. A still larger cell might move a level by up to as much again, either way. Any other charge takes the change of the nearest one that was repeated.", "As the Fermi level rises through the gap, the defect's charge goes from +7 to +5, then +3, then +1, then −1. (+7/+5) lies 2.69 eV above the valence-band top and 4.43 eV below the conduction-band bottom. It takes more than one electron at once (negative U), and there the charge +6 lies 1.00 eV higher. (+5/+3) lies 3.06 eV above the valence-band top and 4.06 eV below the conduction-band bottom. It takes more than one electron at once (negative U), and there the charge +4 lies 0.72 eV higher. (+3/+1) lies 3.25 eV above the valence-band top and 3.87 eV below the conduction-band bottom. It takes more than one electron at once (negative U), and there the charge +2 lies 0.20 eV higher. (+1/−1) lies 3.97 eV above the valence-band top and 3.16 eV below the conduction-band bottom. It takes more than one electron at once, but there the charge 0 lies 0.04 eV higher, so near that a negative U isn't shown.", "Counting from the valence-band top, the study from r²SCAN's energies, in HSE06's gap of 6.1 eV, has (+7/+5) at 1.69 eV; (+5/+3) at 2.17 eV; (+3/+1) at 2.44 eV; (+1/0) at 3.18 eV; (0/−1) at 3.29 eV. That puts (+7/+5) 4.39 eV, (+5/+3) 3.92 eV, (+3/+1) 3.64 eV, (+1/0) 2.90 eV and (0/−1) 2.79 eV below HSE06's conduction-band bottom.", "At a charge of −1, it has 5 Hf at 2.47 to 2.99 Å and 6 O at 2.73 to 2.93 Å, where O had 3 Hf at 2.03 to 2.14 Å and 5 O at 2.52 to 2.98 Å, and lies 0.5 Å off the site, and one Hf atom has moved 0.7 Å away from the defect's site. At a charge of +1, it has 1 O at 1.93 Å, where O had 3 Hf at 2.03 to 2.14 Å (of which 3 Hf are now 2.42 to 2.57 Å away).", "The defect's own relaxation in DD-RSH-CAM gained 0.09 eV at +7, 0.10 eV at +6, 0.07 eV at +5, 0.07 eV at +4, 0.04 eV at +3, 0.05 eV at +2, 0.04 eV at +1, 0.02 eV at 0 and 0.03 eV at −1.", "The following capture's numbers are only for information, and aren't settled, since one of its two states isn't counted as stable. At a charge of −1 the defect can capture a hole from the valence-band top, which frees 3.93 eV. The atoms then move, by 11.1 amu^½ Å in mass-weighted distance, and give 1.07 eV to phonons, so the emission peaks at 2.85 eV. Of that relaxation, 0.32 eV is the correction for the cell's size, mostly for the ions' polarisation beyond it. The motion and its forces are only those within the cell. Any error in DD-RSH-CAM's gap passes into these energies. So this capture's relaxation probably includes a step from one well to another, which one pair of parabolas doesn't describe, and no phonon energy, Huang–Rhys factor, barrier or width is given. This capture is at the level (0/−1), 3.93 eV above the valence-band top and 3.20 eV below the conduction-band bottom. That isn't among the levels above, since the state at a charge of 0 misses being stable by 0.04 eV where it comes nearest. In that state, with one unpaired electron and 52% of the atoms' spin on one As, it has 3 Hf at 2.41 to 2.55 Å and 5 O at 2.61 to 2.87 Å, where O had 3 Hf at 2.03 to 2.14 Å and 5 O at 2.52 to 2.98 Å, and lies 0.5 Å off the site.", "At a charge of +7 the correction for the cell's size is 3.0 eV. It takes the charge as a point, and hasn't been tested here at so high a charge, so what rests on that state is less sure than usual."]}, "run_times": ["HSE06 single point, with a search for lower states, in our DFT code, 2 runs (96 atoms): 877 to 1,727 s each on 8 vCPUs (AMD EPYC, Intel Xeon).", "HSE06 relaxation, with a search for lower states, in our DFT code, 3 runs (96 atoms): 593 to 5,517 s each on 8 vCPUs (AMD EPYC, Intel Xeon).", "HSE06 band edges of the host in our DFT code (12 atoms): 23 s on 16 vCPUs (AMD EPYC).", "HSE06 relaxation of the host's own cell in our DFT code (12 atoms): 108 s on 8 vCPUs (Intel Xeon).", "HSE06 band edges of the host in our DFT code (12 atoms): 85 s on 8 vCPUs (Intel Xeon).", "HSE06 relaxation, with a search for lower states, in our DFT code, 7 runs (96 atoms): 22 to 40 s each on one H200.", "DD-RSH-CAM single point, with a search for lower states, in our DFT code, 2 runs (96 atoms): 1,168 to 2,330 s each on 8 vCPUs (AMD EPYC, Intel Xeon).", "DD-RSH-CAM relaxation, with a search for lower states, in our DFT code, 3 runs (96 atoms): 1,048 to 7,944 s each on 8 vCPUs (AMD EPYC, Intel Xeon).", "DD-RSH-CAM band edges of the host in our DFT code (12 atoms): 36 s on 16 vCPUs (AMD EPYC).", "DD-RSH-CAM relaxation of the host's own cell in our DFT code (12 atoms): 129 s on 8 vCPUs (AMD EPYC).", "DD-RSH-CAM band edges of the host in our DFT code (12 atoms): 186 s on 8 vCPUs (Intel Xeon).", "DD-RSH-CAM relaxation, with a search for lower states, in our DFT code, 7 runs (96 atoms): 36 to 72 s each on one H200.", "HSE06 single point of a reference in our DFT code, 2 runs (2 atoms): 10 to 57 s each on 8 vCPUs (AMD EPYC).", "r²SCAN single point, with a search for lower states, in our DFT code, 7 runs (96 atoms): 99 to 228 s each on 8 vCPUs (AMD EPYC, Intel Xeon).", "r²SCAN single point of a reference in our DFT code, 2 runs (2 atoms): 6 to 9 s each on 8 vCPUs (AMD EPYC).", "G₀W₀ of the host in our DFT code (12 atoms): 14 s on 16 vCPUs (AMD EPYC).", "G₀W₀ of a doped supercell in our DFT code, 5 runs (96 atoms): 103 to 412 s each on 16 vCPUs (AMD EPYC, Intel Xeon)."]}